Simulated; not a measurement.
{"formula": "BaNiO2", "space_group": "Cmcm", "property": "point defect", "of": {"defect": "interstitial Ba"}, "method": {"name": "HSE06 supercell at one k-point, with the atoms held where r²SCAN left them after a search in PBEsol, and corrected for its size", "program": "VASP 6.6.1, with our DFT code for the band gap and the permittivities, and pydefect 0.10.1 for the correction", "known_error": "This sort of defect wasn't checked systematically, but donors' levels deeper than 0.1 eV were 0.3 eV from measured ones on average, and anion vacancies' 0.5 eV."}, "notes": ["Charges from +2 to 0 were calculated, in a supercell of 48 atoms whose images lie 9.5 Å apart. There, at one mean-value k-point, away from Γ, VASP relaxed six defect structures with PBEsol, and then, with r²SCAN, the best at each charge that the defect held. A relaxation stops, often at its first step in the second functional, once it is predicted to gain under 4 meV more in the first or 8 meV in the second, and that gain is counted. One that runs out of steps may have up to 50 meV left. The size correction (after Kumagai and Oba) uses a static permittivity of 11 to 74 by axis."], "caution": "Some of these results are doubtful; see the notes after them.", "structure": {"cell": {"a": 5.707, "b": 9.254, "c": 4.75}, "sites": [["Ba", "4c", 0, 0.3449, 0.25], ["Ni", "4a", 0, 0, 0], ["O", "8g", 0.2192, 0.0795, 0.25]], "relaxed_in": "r²SCAN", "starting_structure": "a calculated one from the Materials Project"}, "values": {"stable_charges": null, "transition_levels": null}, "ground_state": {"method": "r²SCAN", "program": "our DFT code", "energy_above_hull_meV_per_atom": 0, "magnetic_order": "none"}, "notes_on_the_results": {"notes": ["VASP then ran HSE06 on three of the defect's structures and on the perfect cell, with the atoms held. Those are the states that were stable in r²SCAN or might become so, and the hybrid hasn't tested any other charge. The valence-band top is the perfect cell's highest level, moved by r²SCAN's step from its k-point to the true top, and the gap of 2.7 eV is HSE06's by our DFT code.", "Its levels in HSE06 aren't settled, since not every run finished soundly.", "Counting from the valence-band top, the study from r²SCAN's energies, in the same gap, has (+2/+1) at 1.52 eV; (+1/0) not settled.", "These further numbers aren't settled. By HSE06's own states, at +2 and +1, (+2/+1) lies 1.28 eV below the conduction-band bottom.", "Only its likeliest places were calculated, so a lower one may have been missed. The host's Ni may turn high-spin beside a defect, which wasn't sought, so lower states may have been missed.", "The remaining notes are on the crystal's structure and ground state.", "At its size, the gap in r²SCAN is typically 20 to 40% too narrow, by our tests, and can be under half the real one."]}, "run_times": {"this_property": ["Our DFT code, r²SCAN single point (8 atoms, 72 k-points): 6 s on 4 vCPUs (AMD EPYC).", "Our DFT code, HSE06 single point with band energies (8 atoms, 126 k-points, bands at 5 k-points): 72 s on 16 vCPUs (AMD EPYC).", "Our DFT code, r²SCAN single point with band energies (8 atoms, 180 k-points, bands at 4 k-points): 7 s on 4 vCPUs (AMD EPYC).", "Our DFT code, r²SCAN DFPT Γ-point phonons, permittivity and Born charges with their ground state (8 atoms, 216 k-points, further k-points of its own for the field's response): 41 s on 16 vCPUs (AMD EPYC).", "Our DFT code, r²SCAN DFPT Γ-point phonons with their ground state (8 atoms, 756 k-points): 35 s on 16 vCPUs (AMD EPYC).", "pydefect, finite-size charge corrections, 8 runs: 2 to 4 s each on 4 vCPUs (AMD EPYC), summing to 21 s.", "Its runs, timed or not, include those on the perfect crystal, and the semilocal search for the defect's structures."]}}